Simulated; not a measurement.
{"formula": "Sn3O2F2", "space_group": "Pnma", "property": "band gap under pressure", "method": {"name": "r²SCAN+rVV10, from cells of slightly less and more volume with the shape and atoms relaxed, at 0 K", "program": "dft", "known_error": "In our tests of r²SCAN on nine mostly stiff crystals without moments, the gap's dE/d ln V was on average 1.0 eV from the measured one and its dE/dP 7 meV per GPa, though a soft crystal's error per GPa can be many times that."}, "notes": ["Its molecules, chains or layers are only weakly bound to one another, so the modulus, and any slope per GPa, is rough.", "The slopes leave out spin–orbit coupling, which can change them.", "The remaining notes are on the crystal's structure and ground state.", "The gap in r²SCAN+rVV10 is typically 20 to 30% too narrow, by our tests."], "caution": "Some of these results are doubtful; see the notes after them.", "values": {"gap_slope_with_pressure_meV_per_GPa": -256, "gap_slope_with_log_volume_eV": 3.86, "least_direct_gap_slope_with_log_volume_eV": 3.27, "hydrostatic_bulk_modulus_GPa": 15.1}, "structure": {"cell": {"a": 12.172, "b": 5.303, "c": 8.648}, "sites": [["Sn", "4c", 0.0829, 0.25, 0.1918], ["Sn", "4c", 0.0678, 0.25, 0.5973], ["Sn", "4c", 0.2812, 0.25, 0.8703], ["O", "8d", 0.0781, 0.0019, 0.3942], ["F", "4c", 0.2481, 0.25, 0.2386], ["F", "4c", 0.3381, 0.25, 0.6458]], "relaxed_in": "r²SCAN+rVV10", "starting_structure": "a calculated one from the Materials Project"}, "ground_state": {"method": "r²SCAN+rVV10", "program": "dft", "energy_above_hull_meV_per_atom": 84, "band_gap_eV": 2.63, "band_gap_with_spin_orbit_eV": 2.62, "magnetic_order": "none"}, "notes_on_the_results": {"notes": ["With 2% less and more volume (steps of 0.02 in ln V), and the shape and atoms relaxed, the pressure changes by +0.33 and −0.28 GPa, which is a bulk modulus of 15.1 GPa. Each 1% of volume changes a by 0.07%, b by 0.13% and c by 0.80%.", "The r²SCAN+rVV10 gap changes by −78 meV when squeezed and by +77 meV when stretched, so dE/d ln V is 3.86 eV and dE/dP is −255.6 meV per GPa.", "The least direct gap changes by −66 meV when squeezed and by +64 meV when stretched, so its dE/d ln V is 3.27 eV and its dE/dP is −216.6 meV per GPa.", "A small strain leads to a lower energy, so the structure may be unstable, and these results are for it with its symmetry kept."]}, "run_times": {"this_property": ["r²SCAN+rVV10 relaxation in a fixed cell, 6 runs (28 atoms, 105 k-points): from 15 s (1 step) to 1.8 min (5 steps) on 16 vCPUs, summing to 6.0 min.", "r²SCAN+rVV10 single point with band energies, 3 runs (28 atoms, 24 k-points, bands at 30 k-points): 20 to 28 s each on 16 vCPUs (Intel Xeon), summing to 70 s.", "Together these used 1.9 vCPU-hours."]}}